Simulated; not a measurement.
{"formula": "C14H19N7", "space_group": "P-1", "property": "orbital make-up of the electronic states", "method": {"name": "r²SCAN+rVV10, with Löwdin's projections of the states", "program": "our DFT code", "known_error": "In our tests on 61 crystals, our DFT code and VASP agreed within 0.05 eV on a centre and 1 point on a share nine times in ten, but another choice of orbitals often changes a share by 10 to 60% of itself, and typically moves a centre by 0.1 eV, or by 0.3 for an early metal's d and 0.7 for a metal's p."}, "notes": ["Our DFT code projects the states on free atoms' orbitals, made orthogonal by Löwdin's method, and our own script averages over energy, so counts and shares are approximate.", "A shell's centre is the mean energy of the middle 80% of its filled states, over all its element's atoms, and its marks are the means around their 10% and 90% points. Its count includes its share of the bonds, so a formally empty shell has one too.", "What a shell has below the lowest energy that is counted, as in the 2s bands of N, O and F, is left out, so its count can be short.", "Energies are from the valence-band top, and states are counted down to −12 eV. A shell may have gaps between its marks, so its centre is a mean and needn't be a level. Weight in a distant band can pull a mark far out, and the centre too.", "The shares of the highest filled and the lowest empty state are means over any states that are degenerate with them. Those within 0.3 eV can differ, since a flatter band nearby can outweigh that state.", "The rest of the states lies in shells that aren't named, such as most elements' outer s, or in no orbital, as between the atoms.", "The remaining notes are on the crystal's structure and ground state.", "In a crystal of molecules, the gap in r²SCAN+rVV10 was typically 35 to 45% narrower than by G₀W₀ in our tests."], "structure": {"cell": {"a": 8.594, "b": 9.251, "c": 10.009, "alpha": 80.11, "beta": 66.04, "gamma": 87.67}, "sites": [["C", "2i", 0.0346, 0.454, 0.2189], ["C", "2i", 0.0842, 0.8552, 0.1107], ["C", "2i", 0.0887, 0.8044, 0.9872], ["C", "2i", 0.1617, 0.7514, 0.4314], ["C", "2i", 0.1824, 0.7235, 0.5783], ["C", "2i", 0.2019, 0.4419, 0.1221], ["C", "2i", 0.2367, 0.2932, 0.1527], ["C", "2i", 0.2626, 0.7892, 0.9021], ["C", "2i", 0.2874, 0.2997, 0.4726], ["C", "2i", 0.3097, 0.9159, 0.1971], ["C", "2i", 0.3186, 0.1489, 0.4828], ["C", "2i", 0.353, 0.1139, 0.6077], ["C", "2i", 0.3737, 0.2597, 0.79], ["C", "2i", 0.4423, 0.6896, 0.257], ["H", "2i", -0.0173, 0.784, 0.9608], ["H", "2i", 0.0198, 0.1139, 0.7943], ["H", "2i", 0.0488, 0.4544, 0.7609], ["H", "2i", 0.0672, 0.8357, 0.4382], ["H", "2i", 0.1105, 0.6513, 0.4158], ["H", "2i", 0.2305, 0.8243, 0.5932], ["H", "2i", 0.2222, 0.9982, 0.2492], ["H", "2i", 0.2539, 0.3704, 0.3911], ["H", "2i", 0.2699, 0.6353, 0.5808], ["H", "2i", 0.285, 0.5285, 0.0413], ["H", "2i", 0.2875, 0.3421, 0.8436], ["H", "2i", 0.315, 0.0759, 0.411], ["H", "2i", 0.3233, 0.7512, 0.7969], ["H", "2i", 0.3549, 0.2381, 0.1039], ["H", "2i", 0.3424, 0.1564, 0.8685], ["H", "2i", 0.3847, 0.0123, 0.6607], ["H", "2i", 0.4142, 0.5958, 0.3469], ["H", "2i", 0.4342, 0.9689, 0.1276], ["H", "2i", 0.4303, 0.6506, 0.1638], ["N", "2i", 0.0204, 0.6815, 0.7016], ["N", "2i", 0.1012, 0.2185, 0.2601], ["N", "2i", 0.2474, 0.8675, 0.0948], ["N", "2i", 0.3013, 0.3542, 0.5825], ["N", "2i", 0.3226, 0.8041, 0.3103], ["N", "2i", 0.3398, 0.2384, 0.6643], ["N", "2i", 0.359, 0.8276, 0.9673]], "relaxed_in": "r²SCAN+rVV10", "starting_structure": "a measured one from the Crystallography Open Database"}, "values": {"filled_shells": {"C 2p": {"electrons_per_atom": 2.9, "centre_eV": -5.05, "lower_mark_eV": -9.2, "upper_mark_eV": -1.0}, "H 1s": {"electrons_per_atom": 0.7, "centre_eV": -5.97, "lower_mark_eV": -9.7, "upper_mark_eV": -3.4}, "N 2p": {"electrons_per_atom": 3.2, "centre_eV": -4.38, "lower_mark_eV": -9.8, "upper_mark_eV": -0.7}}, "shares_within_0.3_eV_of_the_valence_band_top_percent": {"N 2p": 63, "C 2p": 20, "H 1s": 11, "the rest": 7}, "shares_within_0.3_eV_of_the_conduction_band_bottom_percent": {"N 2p": 43, "C 2p": 43, "H 1s": 4, "the rest": 9}, "shares_of_the_highest_filled_state_percent": {"N 2p": 58, "C 2p": 26, "H 1s": 10, "the rest": 6}, "shares_of_the_lowest_empty_state_percent": {"C 2p": 43, "N 2p": 43, "H 1s": 4, "the rest": 10}}, "ground_state": {"method": "r²SCAN+rVV10", "program": "our DFT code", "energy_above_hull_meV_per_atom": 235, "magnetic_order": "none"}, "run_times": {"this_property": ["Our DFT code, r²SCAN+rVV10 single point with density of states (80 atoms, 36 k-points, 252-point k-mesh for the density of states): 5.0 min on 16 vCPUs (AMD EPYC)."]}}